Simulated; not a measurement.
{"material": "amorphous SiO₂/largely crystalline HfO₂ with an oxide layer of 50% Eu and 50% Lu, at 10.9×10¹⁴ cations/cm²", "family": "thinner and thicker dipole layers between amorphous silica and largely crystalline hafnia", "design": {"dopant": "Eu", "codopant": "Lu", "share": 50, "cations": 12}, "added_cations_1e14_per_cm2": {"Eu": 5.44, "Lu": 5.44}, "method": "Learned potentials made this structure. NEP89 quenched the two films, and PET-MAD relaxed them, and then, with every mass set to 25 u, melted the middle of the stack at 5000 K, held it at 3200 K for 4.5 ps, cooled it to 1400 K in 9 ps and then to 100 K, and relaxed it. r²SCAN in VASP at 420 eV (PAW, Γ point, dipole correction) then relaxed it for up to 12 steps, towards 0.12 eV/Å. Atoms tagged 0 stayed where the potentials put them, and those tagged 2 moved as one body. A threshold shift is the vacuum step of a blank, which is the same stack with a layer of HfO₂, less this stack's. The learned potential is poor for open 4f shells, so it melted Y in place of Eu, and only the DFT relaxation tells the two apart. There Eu is trivalent, with its 4f electrons held in the core, so their levels are left out of the gap. Our DFT code has no PAW file of Eu, Gd or Yb with 4f in the core, so VASP calculated these cells. The undoped ones are our DFT code's. The blank's layer has as many cations as this one. What HSE06 adds to the blank is taken from a blank with eight. No cell was tested for whether bonds still join the silica to the hafnia.", "check_against_measurements": "At this dose the method failed its check. With La, Al and Y, mean shifts from the blank were 0.37 V off, where predicting no shift gives 0.29, though the three came out in the measured order. From the stack with no layer, which wasn't the check's zero, they were 0.20 V off. The measured values were interpolated or scaled from other doses, and the other elements and quantities are unchecked at this one. No measured shift was compared for Eu. No measured shift was compared for Lu.", "limits": "There is no silicon channel, gate metal or fixed charge, and the layer was put at the interface by hand. The potentials have no explicit long-range electrostatics. PET-MAD's energies favour large dipoles more than r²SCAN's do, so it probably exaggerates differences between layers. The slab's free faces can set its gap. The melt's height is fixed by an assumed volume for each oxide, which the added thickness mostly repeats.", "note": "This is one small glass. Its step scatters from glass to glass by 0.6 to 1.2 V, depending on the layer, so only the mean of many is a prediction. A state's shares are of its weight inside VASP's PAW spheres, and another division would give other shares.", "zero_of_the_shifts": "The blank only adds HfO₂ to HfO₂, which should shift nothing, yet its vacuum step lies 0.41 ± 0.05 V from that of the stack with no layer, for an unknown cause. So the zero of these shifts is unsure by about that much, and those from the blank were mostly more negative than the measured ones.", "threshold_shift_of_all_cells_V": {"mean": -0.545, "standard_error": 0.083, "cells": 128, "mean_from_the_stack_with_no_layer": -0.135}, "r2SCAN": {"vacuum_step_hafnia_less_silica_eV": -0.519, "slab_gap_eV": 3.717, "highest_filled_state_shares": {"O": 0.94, "Si": 0.0, "Hf": 0.03, "Lu": 0.03, "Eu": 0.01}, "lowest_empty_state_shares": {"O": 0.47, "Si": 0.2, "Hf": 0.05, "Lu": 0.07, "Eu": 0.2}, "threshold_shift_V": -0.55, "largest_force_left_eV_per_angstrom": 0.117, "dopants": {"Eu": {"effective_coordination_number": 4.98, "oxygen_bond_angstrom": 2.29, "share_of_its_oxygens_on_Si": 0.42, "share_of_its_oxygens_on_Hf": 0.38}, "Lu": {"effective_coordination_number": 5.51, "oxygen_bond_angstrom": 2.199, "share_of_its_oxygens_on_Si": 0.52, "share_of_its_oxygens_on_Hf": 0.33}}, "Si_O_Si_bridges": 39, "oxygens_on_one_Si": 17, "O_O_bonds": 0}, "HSE06_on_that_structure": {"slab_gap_eV": 4.776}, "structure_from_the_learned_potentials": {"cell_angstrom": [10.5, 10.5, 30.0], "elements": "O O Si O Si O Si O O O O Si O Si O O Si O O O O O O Si O O O O Si O O O Si Si Si O O Si O O Si O Si O O Si Si O O Si O Si Si O Si Si O O O O O O O O O O O Si O O Si Si O O Hf Hf O O O Hf Hf O O O O Hf Hf O Hf O Hf Hf O O O O O O O Hf Hf O O O O O O O O O Hf Hf O O O Hf Hf O O Hf O Hf O O O O Hf O Hf Hf O Hf Hf O O O O O Hf O Hf O O O Lu O O Lu O O O Lu O O Eu O O Eu Lu O Eu O Eu O Eu O O Lu O Lu O O O Eu", "tags": "000011001110110101010000001100001000010110110011101011110100011001001010111221221112122122212111212211112111122112121222212221112221122212121221111111111111111111111111111111", "positions_angstrom": [[2.664, 7.051, 7.36], [5.564, 3.476, 7.832], [6.219, 0.589, 6.862], [2.446, 10.055, 8.772], [5.706, 3.424, 15.766], [6.798, 10.393, 10.379], [6.163, 3.412, 6.331], [1.375, 8.033, 5.327], [9.52, 6.955, 9.565], [6.525, 10.146, 13.165], [0.619, 9.543, 12.458], [8.824, 4.387, 7.149], [5.241, 5.661, 11.694], [5.386, 3.983, 11.674], [7.292, 1.156, 7.974], [5.833, 8.253, 11.631], [5.41, 6.345, 5.838], [4.289, 7.105, 9.688], [6.736, 7.254, 5.528], [10.29, 10.112, 10.021], [0.376, 8.959, 7.579], [8.032, 5.595, 7.829], [9.531, 3.603, 8.389], [0.558, 3.048, 8.411], [3.46, 4.846, 8.41], [6.916, 9.828, 6.127], [7.015, 6.648, 10.046], [4.752, 3.455, 10.231], [0.179, 8.973, 5.98], [4.008, 6.889, 5.144], [3.392, 2.081, 8.432], [5.607, 4.732, 5.514], [0.982, 3.799, 11.383], [7.649, 8.38, 6.319], [3.836, 6.4, 8.287], [9.908, 4.815, 6.009], [5.872, 1.86, 5.865], [9.792, 10.03, 11.619], [5.21, 6.528, 7.436], [1.452, 8.231, 10.278], [8.166, 4.575, 14.709], [7.77, 8.082, 7.93], [5.525, 6.888, 10.723], [0.482, 7.022, 12.536], [9.162, 8.438, 5.682], [3.307, 0.58, 7.809], [8.139, 6.827, 8.83], [8.508, 8.867, 11.666], [9.298, 4.882, 15.857], [0.934, 4.253, 5.903], [9.995, 4.509, 11.273], [4.21, 3.451, 8.695], [7.59, 0.977, 9.518], [4.06, 3.69, 15.859], [0.99, 9.312, 9.11], [6.95, 9.474, 11.775], [0.987, 2.714, 5.282], [2.212, 4.645, 11.894], [1.383, 4.032, 7.432], [1.86, 5.415, 5.27], [4.829, 0.07, 7.558], [1.142, 3.044, 9.909], [8.632, 1.896, 10.131], [2.594, 0.757, 6.354], [7.766, 3.491, 6.35], [8.581, 3.046, 14.233], [0.278, 0.039, 5.474], [2.464, 6.873, 5.74], [1.963, 1.767, 15.079], [0.528, 1.597, 7.663], [1.511, 8.168, 11.94], [1.073, 1.298, 6.133], [4.879, 6.929, 21.192], [10.057, 8.58, 19.05], [3.471, 5.156, 20.717], [2.424, 8.69, 24.436], [0.954, 8.693, 23.042], [9.07, 0.682, 12.471], [8.924, 8.701, 22.835], [2.426, 1.688, 24.435], [8.826, 8.634, 20.725], [10.122, 10.408, 21.103], [7.525, 7.134, 20.833], [1.278, 10.441, 24.856], [6.574, 4.604, 14.984], [2.425, 5.186, 24.433], [10.342, 3.439, 23.32], [1.89, 1.397, 19.664], [7.678, 5.191, 24.42], [3.723, 6.938, 24.806], [5.088, 6.94, 23.33], [3.577, 1.865, 20.692], [3.722, 10.439, 24.811], [7.061, 8.26, 18.303], [4.676, 5.304, 19.068], [2.342, 6.915, 20.864], [8.925, 1.69, 22.838], [10.052, 3.304, 21.145], [0.957, 5.188, 23.037], [5.086, 10.44, 23.332], [6.063, 3.53, 19.209], [7.385, 10.263, 16.589], [4.432, 10.469, 21.06], [2.11, 9.148, 19.534], [3.67, 8.694, 22.85], [7.212, 5.266, 19.061], [10.166, 7.005, 21.172], [4.867, 3.493, 21.166], [2.094, 5.066, 19.181], [6.2, 8.691, 23.036], [5.089, 3.439, 23.329], [0.83, 3.387, 19.562], [9.862, 1.688, 19.048], [6.202, 1.688, 23.043], [2.29, 3.47, 21.033], [10.343, 6.94, 23.318], [3.61, 8.584, 20.749], [8.975, 6.943, 24.788], [6.532, 10.438, 24.854], [7.677, 8.691, 24.421], [8.928, 5.192, 22.835], [6.095, 6.855, 19.439], [1.278, 3.44, 24.856], [8.973, 10.443, 24.798], [3.674, 1.687, 22.849], [7.603, 10.164, 20.259], [3.06, 8.92, 17.516], [1.542, 4.842, 15.126], [7.68, 1.689, 24.426], [10.34, 10.443, 23.323], [3.722, 3.436, 24.805], [6.425, 10.303, 18.329], [0.535, 10.476, 19.184], [6.202, 5.191, 23.035], [6.533, 3.444, 24.851], [1.28, 6.937, 24.851], [4.499, 8.222, 18.945], [8.973, 3.442, 24.791], [0.873, 6.854, 19.449], [3.674, 5.186, 22.849], [8.496, 1.622, 20.563], [0.956, 1.691, 23.041], [6.534, 6.942, 24.849], [7.502, 3.325, 20.739], [2.675, 3.483, 13.689], [2.931, 8.235, 12.638], [3.091, 9.067, 15.51], [7.726, 0.936, 14.731], [6.925, 1.617, 19.023], [0.707, 2.728, 12.61], [6.974, 3.689, 11.753], [8.864, 2.823, 12.035], [1.562, 10.378, 17.303], [5.963, 1.946, 15.191], [4.672, 8.748, 13.965], [8.62, 5.751, 13.649], [9.777, 0.982, 15.512], [7.873, 8.141, 16.258], [0.062, 6.355, 14.617], [6.247, 3.532, 17.258], [3.161, 1.704, 17.034], [1.998, 7.15, 17.584], [0.87, 10.135, 15.086], [4.566, 3.364, 12.889], [2.703, 5.051, 17.082], [1.419, 3.183, 17.469], [4.512, 10.476, 17.63], [8.666, 5.16, 20.671], [4.201, 2.507, 18.885], [0.154, 2.927, 15.668], [6.151, 7.884, 15.129], [10.006, 8.251, 15.362], [10.203, 5.196, 19.181], [9.073, 6.412, 11.57]]}, "structure_after_r2SCAN": {"cell_angstrom": [10.5, 10.5, 30.0], "elements": "O O Si O Si O Si O O O O Si O Si O O Si O O O O O O Si O O O O Si O O O Si Si Si O O Si O O Si O Si O O Si Si O O Si O Si Si O Si Si O O O O O O O O O O O Si O O Si Si O O Hf Hf O O O Hf Hf O O O O Hf Hf O Hf O Hf Hf O O O O O O O Hf Hf O O O O O O O O O Hf Hf O O O Hf Hf O O Hf O Hf O O O O Hf O Hf Hf O Hf Hf O O O O O Hf O Hf O O O Lu O O Lu O O O Lu O O Eu O O Eu Lu O Eu O Eu O Eu O O Lu O Lu O O O Eu", "tags": "000011001110110101010000001100001000010110110011101011110100011001001010111221221112122122212111212211112111122112121222212221112221122212121221111111111111111111111111111111", "positions_angstrom": [[2.664, 7.051, 7.36], [5.564, 3.476, 7.832], [6.219, 0.589, 6.862], [2.446, 10.055, 8.772], [5.765, 3.245, 15.48], [6.855, 10.368, 10.351], [6.163, 3.412, 6.331], [1.375, 8.033, 5.327], [9.544, 6.933, 9.538], [6.657, 10.04, 13.122], [0.683, 9.374, 12.354], [8.824, 4.387, 7.149], [5.324, 5.623, 11.654], [5.538, 3.955, 11.599], [7.292, 1.156, 7.974], [5.878, 8.226, 11.553], [5.41, 6.345, 5.838], [4.283, 7.098, 9.685], [6.736, 7.254, 5.528], [10.344, 10.043, 9.985], [0.376, 8.959, 7.579], [8.032, 5.595, 7.829], [9.531, 3.603, 8.389], [0.558, 3.048, 8.411], [3.46, 4.846, 8.41], [6.916, 9.828, 6.127], [7.007, 6.625, 9.974], [4.829, 3.428, 10.197], [0.179, 8.973, 5.98], [4.008, 6.889, 5.144], [3.392, 2.081, 8.432], [5.607, 4.732, 5.514], [1.066, 3.739, 11.345], [7.649, 8.38, 6.319], [3.836, 6.4, 8.287], [9.908, 4.815, 6.009], [5.872, 1.86, 5.865], [9.856, 9.917, 11.56], [5.21, 6.528, 7.436], [1.494, 8.111, 10.168], [8.27, 4.433, 14.634], [7.77, 8.082, 7.93], [5.541, 6.859, 10.679], [0.502, 6.861, 12.43], [9.162, 8.438, 5.682], [3.307, 0.58, 7.809], [8.164, 6.83, 8.808], [8.562, 8.788, 11.59], [9.436, 4.68, 15.759], [0.934, 4.253, 5.903], [10.077, 4.43, 11.226], [4.21, 3.451, 8.695], [7.654, 0.941, 9.49], [4.125, 3.491, 15.504], [1.023, 9.256, 9.082], [7.022, 9.407, 11.706], [0.987, 2.714, 5.282], [2.35, 4.528, 11.805], [1.383, 4.032, 7.432], [1.86, 5.415, 5.27], [4.829, 0.07, 7.558], [1.187, 2.981, 9.877], [8.763, 1.79, 10.081], [2.594, 0.757, 6.354], [7.766, 3.491, 6.35], [8.674, 2.926, 14.091], [0.278, 0.039, 5.474], [2.464, 6.873, 5.74], [2.046, 1.631, 14.785], [0.528, 1.597, 7.663], [1.544, 7.974, 11.822], [1.073, 1.298, 6.133], [4.869, 6.724, 20.876], [10.044, 8.402, 18.709], [3.456, 4.965, 20.411], [2.422, 8.496, 24.085], [0.952, 8.5, 22.691], [9.178, 0.583, 12.431], [8.922, 8.508, 22.484], [2.424, 1.495, 24.084], [8.819, 8.45, 20.388], [10.122, 10.21, 20.774], [7.523, 6.955, 20.52], [1.276, 10.248, 24.505], [6.666, 4.452, 14.79], [2.423, 4.993, 24.082], [10.34, 3.246, 22.969], [1.907, 1.186, 19.368], [7.677, 4.998, 24.069], [3.721, 6.745, 24.454], [5.086, 6.747, 22.979], [3.576, 1.666, 20.376], [3.72, 10.246, 24.46], [7.032, 8.104, 18.086], [4.648, 5.102, 18.749], [2.336, 6.727, 20.536], [8.923, 1.497, 22.487], [10.052, 3.114, 20.814], [0.955, 4.995, 22.686], [5.084, 10.247, 22.981], [6.077, 3.341, 18.932], [7.453, 10.046, 16.329], [4.436, 10.263, 20.714], [2.093, 8.964, 19.25], [3.669, 8.501, 22.499], [7.189, 5.093, 18.77], [10.157, 6.83, 20.83], [4.867, 3.306, 20.843], [2.059, 4.894, 18.92], [6.198, 8.498, 22.685], [5.087, 3.246, 22.978], [0.839, 3.192, 19.247], [9.885, 1.509, 18.737], [6.2, 1.495, 22.692], [2.3, 3.268, 20.697], [10.342, 6.747, 22.967], [3.59, 8.376, 20.432], [8.973, 6.75, 24.437], [6.53, 10.245, 24.503], [7.675, 8.498, 24.07], [8.926, 4.999, 22.484], [6.075, 6.664, 19.16], [1.276, 3.247, 24.505], [8.972, 10.25, 24.447], [3.672, 1.494, 22.498], [7.625, 10.01, 19.95], [3.038, 8.73, 17.293], [1.65, 4.676, 14.901], [7.678, 1.496, 24.074], [10.338, 10.25, 22.972], [3.72, 3.242, 24.454], [6.489, 10.145, 18.065], [0.533, 10.303, 18.872], [6.2, 4.998, 22.684], [6.531, 3.25, 24.5], [1.279, 6.744, 24.5], [4.416, 7.909, 18.634], [8.971, 3.248, 24.44], [0.853, 6.664, 19.136], [3.672, 4.993, 22.498], [8.524, 1.466, 20.25], [0.954, 1.498, 22.69], [6.532, 6.749, 24.498], [7.515, 3.152, 20.434], [2.837, 3.356, 13.57], [2.977, 8.028, 12.492], [3.094, 8.985, 15.308], [7.86, 0.786, 14.598], [6.979, 1.465, 18.702], [0.753, 2.666, 12.553], [7.156, 3.75, 11.59], [8.989, 2.727, 11.959], [1.579, 10.203, 17.053], [6.074, 1.758, 14.962], [4.718, 8.666, 13.832], [8.694, 5.707, 13.686], [9.858, 0.874, 15.361], [7.919, 7.869, 16.044], [0.184, 6.196, 14.52], [6.226, 3.369, 16.995], [3.245, 1.474, 16.738], [1.957, 6.982, 17.264], [0.915, 9.957, 14.816], [4.769, 3.268, 12.809], [2.865, 4.892, 16.881], [1.478, 2.991, 17.204], [4.571, 10.212, 17.424], [8.664, 4.982, 20.339], [4.236, 2.318, 18.6], [0.264, 2.773, 15.41], [6.089, 7.597, 14.992], [10.061, 8.085, 15.145], [10.192, 5.014, 18.866], [8.964, 6.25, 11.538]]}, "run_times": ["melt and quench of 2 cells with the learned potential PET-MAD, 64 runs (174 atoms): 2,977 to 5,186 s each on 4 vCPUs (AMD EPYC, Intel Xeon).", "r²SCAN relaxation in VASP, 128 runs (174 atoms): 2,202 to 7,858 s each on 16 vCPUs (AMD EPYC, Intel Xeon).", "HSE06 single point in VASP, 4 runs (174 atoms): 1,638 to 2,605 s each on 16 vCPUs (AMD EPYC, Intel Xeon)."]}